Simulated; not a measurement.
{"formula": "ScIn(AsO4)2", "space_group": "I-4m2", "property": "elastic stiffness", "method": {"name": "r²SCAN, from the stresses under strains of about 1% with the atoms relaxed, at 0 K", "program": "dft", "known_error": "In our tests of r²SCAN on semiconductors and insulators without moments, the bulk modulus was typically 6% from the measured one (167 crystals), and the shear modulus 4%, mostly too high (57)."}, "notes": ["The constants are the independent ones, in Voigt's notation, with x along a and y in the plane of a and b.", "The first three moduli are a polycrystal's, as Hill's means of Reuss's and Voigt's bounds, and they give the sound speeds and the Debye temperature. The hydrostatic bulk modulus is a single crystal's, in the limit of zero pressure. The minimum conductivity is Cahill's estimate of what vibrations alone would carry in the same solid fully disordered, at high temperature, and isn't the crystal's.", "An elastically stable crystal can still have unstable vibrations.", "The remaining notes are on the crystal's structure and ground state.", "The gap in r²SCAN is typically 20 to 30% too narrow, by our tests."], "values": {"bulk_modulus_GPa": 157, "shear_modulus_GPa": 68.8, "young_modulus_GPa": 180, "poisson_ratio": 0.31, "elastically_stable": true, "elastic_constants_GPa": {"C11": 254, "C12": 59.0, "C13": 119, "C33": 368, "C44": 75.8, "C66": 31.1}, "density_g_per_cm3": 5.13, "hydrostatic_bulk_modulus_GPa": 151, "bulk_modulus_bounds_GPa": [151, 163], "shear_modulus_bounds_GPa": [62.5, 75.2], "universal_anisotropy_index": 1.1, "bulk_over_shear_modulus": 2.29, "young_moduli_along_x_y_z_GPa": [213, 213, 278], "linear_compressibilities_along_x_y_z_per_TPa": [2.87, 2.87, 0.86], "longitudinal_sound_speed_km_per_s": 6.97, "transverse_sound_speed_km_per_s": 3.66, "mean_sound_speed_km_per_s": 4.1, "debye_temperature_K": 536, "minimum_lattice_thermal_conductivity_W_per_m_K": 1.5}, "structure": {"cell": {"a": 6.783, "c": 6.158}, "sites": [["Sc", "2a", 0, 0, 0], ["In", "2c", 0, 0.5, 0.25], ["As", "2b", 0, 0, 0.5], ["As", "2d", 0, 0.5, 0.75], ["O", "8i", 0.1831, 0, 0.6855], ["O", "8i", 0.3123, 0, 0.0701]], "relaxed_in": "r²SCAN", "starting_structure": "a calculated one from the Alexandria database"}, "ground_state": {"method": "r²SCAN", "program": "dft", "energy_above_hull_meV_per_atom": 15, "magnetic_order": "none"}, "run_times": {"this_property": ["r²SCAN relaxation in a fixed cell for the elastic constants, 2 runs (12 atoms, 5×5×5 k-mesh, 6 steps): 14 to 15 s each on 16 vCPUs (AMD EPYC).", "r²SCAN relaxation in a fixed cell for the elastic constants, 2 runs (12 atoms, 5×5×5 k-mesh, 4 steps): 20 to 22 s each on 4 vCPUs (AMD EPYC).", "Together these used 11 vCPU-minutes."]}}